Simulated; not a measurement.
{"series": "Core levels of compounds of Cr, as free molecules", "what_changes": "the ligands", "about": "These values are gathered from the members' own records, and the series may have further members that aren't given here. A pair of members is compared in the methods that have both. The methods disagree on it if two put it in opposite orders, each by more than any stated margin, and it's otherwise too close to tell if one is within that margin. Signs are counted likewise. A percentage is null where the mean size is within the margin. Agreement between methods doesn't show that they're right.", "quantities": [{"quantity": "Cr 2p3/2 binding energy from the vacuum level, in eV", "methods_and_checks": ["Plane-wave PAW DFT in VASP 6.6.1, as the difference of total energies with and without a core hole, corrected on a surface for the hole's periodic images. Each functional takes the same structure, which r²SCAN+rVV10 in our DFT code relaxed, mostly from a learned potential's proposal. Each element's binding energies are tied to one measured line, so the functionals' agreement on their size shows little, and it's their changes between members that test them. The runs have a frozen core, and on our test molecules r²SCAN's 2p shifts of Al, Si, P and S were on average 6 to 7% larger than all-electron PySCF's, by up to 0.6 eV, and some metals' were off by as large a share or more. A small shift whose initial- and final-state parts nearly cancel can be off by a larger one. A member with unlike atoms of an element gives the sort that its note names. Unless the quantity names an element, that atom can be of another element from one member to the next, as the one that binds comes first. Outside metals each face has its own zero, its vacuum level, so a change of binding energy between faces includes that of their potentials, and spectra wouldn't show it as it stands. Members can differ in their site and coverage, and their own records have the known errors."], "members": [{"member": "CrO2Cl2", "note": "2p3/2 of Cr bonded to 2 O and 2 Cl; its own record has a doubt", "r²SCAN": 586.74, "HSE06": 587.61, "RPBE": 586.27, "PBEsol": 586.28}, {"member": "Cr(CO)6", "note": "2p3/2 of Cr bonded to 6 C", "r²SCAN": 581.66, "HSE06": 581.66, "RPBE": 581.59, "PBEsol": 581.7}], "agreement": {"margin": 0.1, "all methods": {"on_each_member's_sign": {"agree": 2, "disagree": 0}, "on_each_pair's_order": {"agree": 1, "disagree": 0}}, "HSE06 against r²SCAN": {"on_each_member's_sign": {"agree": 2, "disagree": 0}, "on_each_pair's_order": {"agree": 1, "disagree": 0}, "mean_difference": 0.435, "mean_absolute_difference_as_percent_of_the_mean_size": 0.1, "mean_absolute_difference_in_changes_between_members_as_percent_of_their_mean_size": 17.1}, "RPBE against r²SCAN": {"on_each_member's_sign": {"agree": 2, "disagree": 0}, "on_each_pair's_order": {"agree": 1, "disagree": 0}, "mean_difference": -0.27, "mean_absolute_difference_as_percent_of_the_mean_size": 0.0, "mean_absolute_difference_in_changes_between_members_as_percent_of_their_mean_size": 7.9}, "PBEsol against r²SCAN": {"on_each_member's_sign": {"agree": 2, "disagree": 0}, "on_each_pair's_order": {"agree": 1, "disagree": 0}, "mean_difference": -0.21, "mean_absolute_difference_as_percent_of_the_mean_size": 0.0, "mean_absolute_difference_in_changes_between_members_as_percent_of_their_mean_size": 9.8}}}, {"quantity": "O 1s binding energy from the vacuum level, in eV", "methods_and_checks": ["Plane-wave PAW DFT in VASP 6.6.1, as the difference of total energies with and without a core hole, corrected on a surface for the hole's periodic images. Each functional takes the same structure, which r²SCAN+rVV10 in our DFT code relaxed, mostly from a learned potential's proposal. Each element's binding energies are tied to one measured line, so the functionals' agreement on their size shows little, and it's their changes between members that test them. The runs have a frozen core, and on our test molecules r²SCAN's 2p shifts of Al, Si, P and S were on average 6 to 7% larger than all-electron PySCF's, by up to 0.6 eV, and some metals' were off by as large a share or more. A small shift whose initial- and final-state parts nearly cancel can be off by a larger one. A member with unlike atoms of an element gives the sort that its note names. Unless the quantity names an element, that atom can be of another element from one member to the next, as the one that binds comes first. Outside metals each face has its own zero, its vacuum level, so a change of binding energy between faces includes that of their potentials, and spectra wouldn't show it as it stands. Members can differ in their site and coverage, and their own records have the known errors."], "members": [{"member": "CrO2Cl2", "note": "1s of O bonded to Cr", "r²SCAN": 538.75, "HSE06": 538.87, "RPBE": 538.58, "PBEsol": 538.8}, {"member": "Cr(CO)6", "note": "1s of O bonded to C", "r²SCAN": 539.91, "HSE06": 539.91, "RPBE": 539.68, "PBEsol": 539.9}], "agreement": {"margin": 0.1, "all methods": {"on_each_member's_sign": {"agree": 2, "disagree": 0}, "on_each_pair's_order": {"agree": 1, "disagree": 0}}, "HSE06 against r²SCAN": {"on_each_member's_sign": {"agree": 2, "disagree": 0}, "on_each_pair's_order": {"agree": 1, "disagree": 0}, "mean_difference": 0.06, "mean_absolute_difference_as_percent_of_the_mean_size": 0.0, "mean_absolute_difference_in_changes_between_members_as_percent_of_their_mean_size": 10.3}, "RPBE against r²SCAN": {"on_each_member's_sign": {"agree": 2, "disagree": 0}, "on_each_pair's_order": {"agree": 1, "disagree": 0}, "mean_difference": -0.2, "mean_absolute_difference_as_percent_of_the_mean_size": 0.0, "mean_absolute_difference_in_changes_between_members_as_percent_of_their_mean_size": 5.2}, "PBEsol against r²SCAN": {"on_each_member's_sign": {"agree": 2, "disagree": 0}, "on_each_pair's_order": {"agree": 1, "disagree": 0}, "mean_difference": 0.02, "mean_absolute_difference_as_percent_of_the_mean_size": 0.0, "mean_absolute_difference_in_changes_between_members_as_percent_of_their_mean_size": 5.2}}}]}